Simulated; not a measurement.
{"formula": "CsRb2CdCl5", "space_group": "I4/mcm", "property": "orbital make-up of the electronic states", "method": {"name": "r²SCAN+rVV10, with Löwdin's projections of the states", "program": "our DFT code", "known_error": "In our tests on 61 crystals, our DFT code and VASP agreed within 0.05 eV on a centre and 1 point on a share nine times in ten, but another choice of orbitals often changes a share by 10 to 60% of itself, and typically moves a centre by 0.1 eV, or by 0.3 for an early metal's d and 0.7 for a metal's p."}, "notes": ["Our DFT code projects the states on free atoms' orbitals, made orthogonal by Löwdin's method, and our own script averages over energy, so counts and shares are approximate.", "A shell's centre is the mean energy of the middle 80% of its filled states, over all its element's atoms, and its marks are the means around their 10% and 90% points. Its count includes its share of the bonds, so a formally empty shell has one too.", "In our tests against measurement (in arXiv:1505.05245 and arXiv:2007.11150), r²SCAN put the d states of Zn and Cd 1.6 to 3.2 eV too high.", "Energies are from the valence-band top, and states are counted down to −17 eV. A shell may have gaps between its marks, so its centre is a mean and needn't be a level. Weight in a distant band can pull a mark far out, and the centre too.", "The shares of the highest filled and the lowest empty state are means over any states that are degenerate with them. Those within 0.3 eV can differ, since a flatter band nearby can outweigh that state.", "The empty d shell of Cs isn't projected on, so the other atoms' shares take in part of that weight.", "These states are calculated without spin–orbit coupling, which would split Cs 5p and Rb 4p.", "The remaining notes are on the crystal's structure and ground state.", "The gap of a halide in r²SCAN+rVV10 is typically 25 to 35% too narrow, by our tests."], "caution": "Some of these results are doubtful; see the notes after them.", "values": {"filled_shells": {"Cs 5p": {"electrons_per_atom": 6.0, "centre_eV": -6.38, "lower_mark_eV": -6.4, "upper_mark_eV": -6.3}, "Rb 4p": {"electrons_per_atom": 6.0, "centre_eV": -8.95, "lower_mark_eV": -9.1, "upper_mark_eV": -8.8}, "Cd 4d": {"electrons_per_atom": 10.0, "centre_eV": -7.21, "lower_mark_eV": -7.3, "upper_mark_eV": -6.5}, "Cl 3p": {"electrons_per_atom": 5.7, "centre_eV": -1.46, "lower_mark_eV": -2.9, "upper_mark_eV": -0.2}}, "shares_within_0.3_eV_of_the_valence_band_top_percent": {"Cl 3p": 97, "the rest": 3}, "shares_within_0.3_eV_of_the_conduction_band_bottom_percent": {"Cl 3p": 16, "the rest": 84}, "shares_of_the_highest_filled_state_percent": {"Cl 3p": 99, "the rest": 1}, "shares_of_the_lowest_empty_state_percent": {"Cl 3p": 13, "the rest": 87}}, "structure": {"cell": {"a": 8.742, "c": 14.898}, "sites": [["Cs", "4a", 0, 0, 0.25], ["Rb", "8h", 0.1569, 0.6569, 0], ["Cd", "4b", 0, 0.5, 0.25], ["Cl", "4c", 0, 0, 0], ["Cl", "16l", 0.1534, 0.6534, 0.3546]], "relaxed_in": "r²SCAN+rVV10", "starting_structure": "a calculated one from the Alexandria database"}, "ground_state": {"method": "r²SCAN+rVV10", "program": "our DFT code", "energy_above_hull_meV_per_atom": 28, "magnetic_order": "none"}, "notes_on_the_results": {"notes": ["The highest energy at which Cs 5p holds most of the states is −6.23 eV, and the next band begins 2.30 eV above that. The highest energy at which Rb 4p holds most of the states is −8.73 eV, and the next band begins 1.40 eV above that.", "The rest of the states lies in shells that aren't named, such as most elements' outer s, or in no orbital, as between the atoms. At the conduction-band bottom it is so large that the named shells are a poor description. Most metals' empty p shells aren't projected on, so their neighbours' counts and shares take in part of that weight."]}, "run_times": {"this_property": ["Our DFT code, r²SCAN+rVV10 single point with density of states (18 atoms, 4×4×4 k-mesh, 8×8×8 k-mesh for the density of states): 40 s on 16 vCPUs (Intel Xeon)."]}}